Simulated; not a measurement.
{"formula": "Mg2NiGa2", "space_group": "C2/m", "property": "orbital make-up of the electronic states", "method": {"name": "r²SCAN, with Löwdin's projections of the states", "program": "our DFT code", "known_error": "In our tests on 61 crystals, our DFT code and VASP agreed within 0.05 eV on a centre and 1 point on a share nine times in ten, but another choice of orbitals often changes a share by 10 to 60% of itself, and typically moves a centre by 0.1 eV, or by 0.3 for an early metal's d and 0.7 for a metal's p."}, "notes": ["Our DFT code projects the states on free atoms' orbitals, made orthogonal by Löwdin's method, and our own script averages over energy, so counts and shares are approximate.", "A shell's centre is the mean energy of the middle 80% of its filled states, over all its element's atoms, and its marks are the means around their 10% and 90% points. Its count includes its share of the bonds, so a formally empty shell has one too.", "Energies are from the Fermi level, and states are counted down to −12 eV, or −17 for Ga 4s and Ga 4p. A shell may have gaps between its marks, so its centre is a mean and needn't be a level. Weight in a distant band can pull a mark far out, and the centre too.", "Densities of states are of both spins, and are converged to about 5%, except beside narrow peaks and in dips. Those at the Fermi level are averaged over about 0.1 eV, so beside a steep edge they take in its tail.", "The rest of the states lies in shells that aren't named, such as most elements' outer s, or in no orbital, as between the atoms. Most metals' empty p shells aren't projected on, so their neighbours' counts and shares take in part of that weight."], "structure": {"cell": {"a": 9.63, "b": 4.07, "c": 9.702, "beta": 116.46}, "sites": [["Mg", "4i", -0.0005, 0, 0.1678], ["Mg", "4i", 0.1894, 0, 0.614], ["Ni", "4i", 0.282, 0, 0.1557], ["Ga", "4i", 0.3439, 0, 0.9392], ["Ga", "4i", 0.4798, 0, 0.6194]], "relaxed_in": "r²SCAN", "starting_structure": "a calculated one from the Alexandria database"}, "values": {"filled_shells": {"Ni 3d": {"electrons_per_atom": 9.0, "centre_eV": -1.92, "lower_mark_eV": -3.1, "upper_mark_eV": -1.0}, "Ga 4s": {"electrons_per_atom": 1.4, "centre_eV": -6.5, "lower_mark_eV": -9.1, "upper_mark_eV": -2.2}, "Ga 4p": {"electrons_per_atom": 2.9, "centre_eV": -2.92, "lower_mark_eV": -6.6, "upper_mark_eV": -0.5}}, "states_at_the_fermi_level_per_eV_per_atom": 0.34, "mean_states_per_eV_per_atom_in_ranges_from_the_fermi_level": {"−1.5 to 0 eV": 0.57, "−0.3 to 0 eV": 0.38, "0 to 0.3 eV": 0.32, "0 to 1.5 eV": 0.31}, "shares_at_the_fermi_level_percent": {"Ga 4p": 56, "Ni 3d": 22, "Ga 4s": 7, "the rest": 15}, "states_at_the_fermi_level_per_eV_per_atom_of_its_element": {"Ni 3d": 0.38, "Ga 4s": 0.059, "Ga 4p": 0.48}}, "ground_state": {"method": "r²SCAN", "program": "our DFT code", "energy_above_hull_meV_per_atom": 48, "magnetic_order": "none"}, "notes_on_the_results": {"notes": ["Within 1.5 eV of the Fermi level the density of states, per eV and atom and averaged over about 0.1 eV, is highest (1.09) at the lower end of that range. Within 1.5 eV of the Fermi level it is lowest (0.26) at the upper end of that range."]}, "run_times": {"this_property": ["Our DFT code, r²SCAN single point with density of states (10 atoms, 10×10×10 k-mesh, 18×18×18 k-mesh for the density of states): 95 s on 16 vCPUs (AMD EPYC)."]}}